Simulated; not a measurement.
{"formula": "K2ThSnTe4", "space_group": "P2/m", "property": "Mössbauer parameters", "of": {"nucleus": "119Sn"}, "method": {"name": "r²SCAN+rVV10", "program": "dft", "known_error": "In our tests its isomer shifts missed 27 measured ones by 0.12 mm/s on average, and its splittings were typically a quarter off, and too large for tin(II)."}, "notes": ["The parameters are for atoms at rest. Velocities are for the γ ray of 23.87 keV. The splitting has the sign of eQVzz, for the excited level's tabulated quadrupole moment Q of −132 mb (Stone, IAEA, INDC(NDS)-0833, 2021).", "The isomer shift is against CaSnO₃ or SnO₂, from the density at the nucleus by a straight line that is fitted to the measured shifts of 27 sites. How well it ranks similar crystals hasn't been tested.", "Spin–orbit coupling is left out, which can move the gradients at and beside Th, Sn and Te. In our tests it moved some heavy elements' by next to nothing, and Bi's in Bi₂Se₃ by over half.", "The remaining notes are on the crystal's structure and ground state.", "Without spin–orbit coupling, a narrow gap in r²SCAN+rVV10 of a compound of Sb, Te, Hg or Tl can be too wide as well as too narrow."], "values": {"sites": {"Sn": {"isomer_shift_mm_per_s": 3.74, "quadrupole_splitting_mm_per_s": -0.28, "Vzz_1e21_V_per_m2": 3.43, "asymmetry": 0.01, "Vzz_axis": "at 16° to its shortest bond (to Te)"}}}, "structure": {"cell": {"a": 8.037, "b": 4.601, "c": 8.405, "beta": 107.85}, "sites": [["K", "1a", 0, 0, 0], ["K", "1e", 0.5, 0.5, 0], ["Th", "1f", 0, 0.5, 0.5], ["Sn", "1g", 0.5, 0, 0.5], ["Te", "2m", 0.2347, 0, 0.7147], ["Te", "2n", 0.2542, 0.5, 0.2864]], "relaxed_in": "r²SCAN+rVV10", "starting_structure": "a calculated one from the Alexandria database"}, "ground_state": {"method": "r²SCAN+rVV10", "program": "dft", "energy_above_hull_meV_per_atom": 12, "magnetic_order": "none"}, "notes_on_the_results": {"notes": ["By Löwdin's projections, Sn's valence shell holds 1.92 s and 1.84 p electrons, of which the p orbital along the axis of Vzz holds 0.58 electrons, and the two across it 0.63 each on average. These counts move charge from anions to cations, so they compare only between sites with like neighbours, and to about 0.03 electron. In our tests an imbalance of under 0.2 electron followed the gradient poorly. In a few test crystals an s electron was worth about +3.6 mm/s of shift, and a p electron −0.4."]}, "run_times": {"this_property": ["r²SCAN+rVV10 single point with electric field gradients (8 atoms, 140 k-points): 22 s on 4 vCPUs (AMD EPYC).", "r²SCAN+rVV10 single point (8 atoms, 140 k-points): 19 s on 4 vCPUs (AMD EPYC).", "Together these used 2.7 vCPU-minutes."]}}